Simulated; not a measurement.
{"formula": "Lu3Ru2Pd", "space_group": "P4/mmm", "property": "orbital make-up of the electronic states", "method": {"name": "r²SCAN, with Löwdin's projections of the states", "program": "our DFT code", "known_error": "In our tests on 61 crystals, our DFT code and VASP agreed within 0.05 eV on a centre and 1 point on a share nine times in ten, but another choice of orbitals often changes a share by 10 to 60% of itself, and typically moves a centre by 0.1 eV, or by 0.3 for an early metal's d and 0.7 for a metal's p."}, "notes": ["Our DFT code projects the states on free atoms' orbitals, made orthogonal by Löwdin's method, and our own script averages over energy, so counts and shares are approximate.", "A shell's centre is the mean energy of the middle 80% of its filled states, over all its element's atoms, and its marks are the means around their 10% and 90% points. Its count includes its share of the bonds, so a formally empty shell has one too.", "Energies are from the Fermi level, and states are counted down to −12 eV, or −17 for Lu 5d. A shell may have gaps between its marks, so its centre is a mean and needn't be a level. Weight in a distant band can pull a mark far out, and the centre too.", "Densities of states are of both spins, and are converged to about 5%, except beside narrow peaks and in dips. Those at the Fermi level are averaged over about 0.1 eV, so beside a steep edge they take in its tail.", "The rest of the states lies in shells that aren't named, such as most elements' outer s, or in no orbital, as between the atoms. Most metals' empty p shells aren't projected on, so their neighbours' counts and shares take in part of that weight.", "The d shell of Lu is wide enough to take in part of the neighbours' states, so its weight in the filled states and at the Fermi level can be too high.", "r²SCAN puts Lu's filled 4f levels too high, so their centre is too shallow.", "These states are calculated without spin–orbit coupling, which would split Lu 4f."], "structure": {"cell": {"a": 3.357, "c": 9.948}, "sites": [["Lu", "1a", 0, 0, 0], ["Lu", "2g", 0, 0, 0.3246], ["Ru", "2h", 0.5, 0.5, 0.1692], ["Pd", "1d", 0.5, 0.5, 0.5]], "relaxed_in": "r²SCAN", "starting_structure": "a calculated one from the Open Quantum Materials Database"}, "values": {"filled_shells": {"Lu 5d": {"electrons_per_atom": 2.1, "centre_eV": -2.13, "lower_mark_eV": -4.0, "upper_mark_eV": -0.5}, "Lu 4f": {"electrons_per_atom": 14.0, "centre_eV": -4.0, "lower_mark_eV": -4.2, "upper_mark_eV": -3.7}, "Ru 4d": {"electrons_per_atom": 7.5, "centre_eV": -1.59, "lower_mark_eV": -3.1, "upper_mark_eV": -0.6}, "Pd 4d": {"electrons_per_atom": 9.3, "centre_eV": -3.41, "lower_mark_eV": -4.3, "upper_mark_eV": -2.1}}, "states_at_the_fermi_level_per_eV_per_atom": 0.35, "mean_states_per_eV_per_atom_in_ranges_from_the_fermi_level": {"−1.5 to 0 eV": 1.19, "−0.3 to 0 eV": 0.48, "0 to 0.3 eV": 0.32, "0 to 1.5 eV": 0.37}, "shares_at_the_fermi_level_percent": {"Lu 5d": 48, "Ru 4d": 26, "Pd 4d": 3, "the rest": 23}, "states_at_the_fermi_level_per_eV_per_atom_of_its_element": {"Lu 5d": 0.34, "Lu 4f": 0.003, "Ru 4d": 0.28, "Pd 4d": 0.061}}, "ground_state": {"method": "r²SCAN", "program": "our DFT code", "energy_above_hull_meV_per_atom": 0, "magnetic_order": "none"}, "notes_on_the_results": {"notes": ["Within 1.5 eV of the Fermi level the density of states, per eV and atom and averaged over about 0.1 eV, is highest (1.74) at −1.00 eV. Within 1.5 eV of the Fermi level it is lowest (0.24) at +0.55 eV."]}, "run_times": {"this_property": ["Our DFT code, r²SCAN single point with density of states (6 atoms, 484 k-points, 2,800-point k-mesh for the density of states): 97 s on 4 vCPUs (Intel Xeon)."]}}